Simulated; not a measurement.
{"formula": "ScMn2Pd8", "space_group": "C2/m", "property": "electric field gradients and quadrupole couplings", "method": {"name": "r²SCAN", "program": "our DFT code", "known_error": "In our tests on 74 crystals, none a known magnet or with a U, 83 quadrupole couplings lay typically 10% from the measured ones, but small ones can be far off, and in four salts with nearly degenerate d orbitals Fe's Mössbauer splittings were mostly 1.6 to 3 times too large."}, "notes": ["The gradients are for atoms at rest. Vzz is the tensor's principal value of largest size. A coupling is the size of eQVzz/h, for the isotope's tabulated quadrupole moment Q (Stone, IAEA, INDC(NDS)-0833, 2021). A site's number counts its element's sites in the structure's order.", "The gradients are those of the magnetic state, whose order, uneven filling of the orbitals or slight distortion can give a site a gradient or an asymmetry that the structure's symmetry forbids. Where it makes a site's atoms differ, the largest is given. An NQR line leaves out the hyperfine field of that order, which would split it.", "The remaining notes are on the crystal's structure and ground state.", "r²SCAN can give a metal moments that are too large, or that the real one lacks, and can choose the wrong order."], "caution": "Some of these results are doubtful; see the notes after them.", "values": {"sites": {"Sc": {"Vzz_1e21_V_per_m2": 0.34, "asymmetry": 0.63, "Vzz_axis": "along b", "isotope": "45Sc", "quadrupole_coupling_size_MHz": 1.82, "highest_NQR_line_MHz": 0.375}, "Mn": {"Vzz_1e21_V_per_m2": -1.44, "asymmetry": 0.26, "isotope": "55Mn", "quadrupole_coupling_size_MHz": 11.5, "highest_NQR_line_MHz": 3.39}, "Pd1": {"Vzz_1e21_V_per_m2": 3.31, "asymmetry": 0.56, "isotope": "105Pd", "quadrupole_coupling_size_MHz": 52.8, "highest_NQR_line_MHz": 15.0}, "Pd2": {"Vzz_1e21_V_per_m2": 4.65, "asymmetry": 0.45, "isotope": "105Pd", "quadrupole_coupling_size_MHz": 74.1, "highest_NQR_line_MHz": 21.5}, "Pd3": {"Vzz_1e21_V_per_m2": -6.0, "asymmetry": 0.7, "isotope": "105Pd", "quadrupole_coupling_size_MHz": 95.8, "highest_NQR_line_MHz": 26.6}, "Pd4": {"Vzz_1e21_V_per_m2": -4.62, "asymmetry": 0.85, "isotope": "105Pd", "quadrupole_coupling_size_MHz": 73.7, "highest_NQR_line_MHz": 20.0}}}, "structure": {"cell": {"a": 14.031, "b": 4.001, "c": 6.211, "beta": 106.11}, "sites": [["Sc", "2a", 0, 0, 0], ["Mn", "4i", 0.2749, 0, 0.3526], ["Pd", "4i", 0.0967, 0, 0.4616], ["Pd", "4i", 0.1816, 0, 0.9173], ["Pd", "4i", 0.3588, 0, 0.8077], ["Pd", "4i", 0.4561, 0, 0.2741]], "relaxed_in": "r²SCAN", "starting_structure": "a calculated one from the Alexandria database"}, "ground_state": {"method": "r²SCAN", "program": "our DFT code", "energy_above_hull_meV_per_atom": 30, "magnetic_order": "antiferromagnetic"}, "notes_on_the_results": {"notes": ["At Sc, a coarser mesh of k-points changes the gradient by 6%.", "The gradient at Pd1, Pd2, Pd3 and Pd4 is what is left of large parts that cancel. In our repeats of gradients over 0.3 × 10²¹ V/m² that passed our other checks, our DFT code's and VASP's sizes differed by over a quarter at 3 of 36 sites of Pd and 12 of 55 of Pt.", "At Mn, Pd1, Pd2, Pd3 and Pd4, a coarser mesh of k-points may change the gradient by up to a quarter, or by 0.04 × 10²¹ V/m² where it is small.", "Where the asymmetry is near 1, Vzz's sign and axis say little."]}, "run_times": {"this_property": ["Our DFT code, r²SCAN single point with electric field gradients, 2 runs (11 atoms, spin-polarised): 97 s (576 k-points) and 3.0 min (1,250 k-points) on 16 vCPUs (AMD EPYC)."]}}